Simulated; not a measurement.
{"formula": "Rb2AuF", "space_group": "Pnma", "property": "relaxed structure and formation energy", "method": {"name": "r²SCAN+rVV10", "program": "our DFT code"}, "notes": ["A learned potential took the relaxation's first steps, and DFT finished it. No distortion of lower symmetry was looked for, except any that an order of spins or orbitals brings, so the crystal may be unstable against one.", "The values with spin–orbit coupling rest on a further run, with no atom moved. All the others leave it out. In our tests on six compounds, our DFT code and VASP differed by 0.01 eV per atom on average in the coupling's effect on the formation energy.", "The hull is built from a list of measured and predicted phases of these elements, in the same method. Most of those were relaxed by a learned potential and then loosely by DFT, which in a few left the potential's cell as it was.", "In our tests the cohesive energies of 22 transition metals missed by 0.4 eV per atom on average, and a compound carries its elements' errors in proportion.", "A label such as Rb1 counts that element's sites, in the structure's order.", "The formation energy is relative to bcc Rb, fcc Au and F₂ molecules.", "Our list of phases has no other structure of this formula, so none was compared.", "In our tests on compounds of Rh, Ir, Pd, Pt or Au with oxygen or a halogen, the gap in r²SCAN+rVV10 was typically 30 to 50% narrower than HSE06's, which may itself be too wide."], "values": {"formation_energy_eV_per_atom": -1.511, "energy_above_hull_meV_per_atom": 77, "cohesive_energy_eV_per_atom": 3.1, "band_gap_eV": 2.92, "gap_is_direct": false, "least_direct_gap_eV": 3.15, "density_g_per_cm3": 5.26, "volume_Å3_per_atom": 30.54, "magnetic_order": "none", "formation_energy_with_spin_orbit_eV_per_atom": -1.477, "band_gap_with_spin_orbit_eV": 2.86, "least_direct_gap_with_spin_orbit_eV": 3.06, "dimensions_of_bonding": 3, "is_polar": false, "nearest_neighbours_Å": {"Rb–F": 2.67, "Rb–Au": 3.45}, "neighbours": {"Rb1": "2 F at 2.67 and 2.73 Å (169° apart) and 4 Au (2 at 3.45 and 2 at 3.50 Å)", "Rb2": "3 F (2 at 2.71 and 1 at 2.75 Å) and 3 Au (2 at 3.54 and 1 at 3.58 Å)", "Au": "7 Rb at 3.45 to 3.58 Å", "F": "5 Rb at 2.67 to 2.75 Å [FRb₅ trigonal bipyramid]"}, "shortest_distances_of_other_pairs_Å": {"Rb–Rb": 3.74}, "lowest_mixture_of_other_formulas": [{"formula": "RbAu", "space_group": "Cmcm", "share_of_atoms": 0.5, "formation_energy_eV_per_atom": -0.26, "structure_is_from": "Alexandria"}, {"formula": "RbF", "space_group": "Fm-3m", "share_of_atoms": 0.5, "formation_energy_eV_per_atom": -2.916, "structure_is_from": "the Materials Project"}], "energy_above_that_mixture_meV_per_atom": 77}, "structure": {"cell": {"a": 7.616, "b": 4.762, "c": 13.471}, "sites": [["Rb", "4c", 0.1427, 0.25, 0.2375], ["Rb", "4c", 0.1812, 0.25, 0.5318], ["Au", "4c", 0.1197, 0.25, 0.8731], ["F", "4c", 0.4206, 0.25, 0.1091]], "relaxed_in": "r²SCAN+rVV10", "before_relaxation": {"source": "a calculated one from the Alexandria database", "space_group": "Pnma", "cell": {"a": 7.898, "b": 4.773, "c": 14.429}, "sites": [["Rb", "4c", 0.1503, 0.25, 0.2444], ["Rb", "4c", 0.1852, 0.25, 0.527], ["Au", "4c", 0.1045, 0.25, 0.87], ["F", "4c", 0.4212, 0.25, 0.1098]]}}, "notes_on_the_results": {"notes": ["The RbAu in the mixture lies 20 meV per atom below a measured form, which is in space group Pm-3m (COD 1517938).", "No moments survive from a start with parallel spins.", "The band gap is indirect, from Γ to a point near k = (0.42, 0, 0). The least direct gap lies at the zone-boundary point k = (0, 0.5, 0.5). Here k is in the reciprocal axes of the conventional cell."], "on_the_method": {"known_error": "On compounds with a large volume per atom in our tests, it missed measured formation enthalpies by 0.06 eV per atom and volumes by 1.7% on average. Its competing phases and elements may have used any of our builds. Put on one zero, their energies agreed within 0.13 meV per atom in nine of ten, but about one magnetic run in fifty ended in another state."}}, "run_times": {"relaxation_and_ground_state": ["The learned potential PET-MAD, first guess at the structure, which DFT may not use (16 atoms): 12 s on 4 vCPUs (AMD EPYC).", "Our DFT code, r²SCAN+rVV10 single point, 2 runs (16 atoms): 22 s (12 k-points) and 36 s (24 k-points, spin-polarised) on 4 vCPUs (Intel Xeon).", "Our DFT code, r²SCAN+rVV10 single point (16 atoms, 108 k-points): 12 s on 16 vCPUs (Intel Xeon).", "Our DFT code, r²SCAN+rVV10 relaxation (16 atoms, 24 k-points, 6 steps): 20 s on 16 vCPUs (Intel Xeon).", "Our DFT code, r²SCAN+rVV10 single point with band energies, 3 runs (16 atoms, 24 k-points): from 6 s (bands at 29 k-points) to 15 s (bands at 45 k-points) on 16 vCPUs, summing to 33 s.", "Our DFT code, r²SCAN+rVV10+SOC single point with band energies (16 atoms, 12 k-points, bands at 14 k-points): 8 s on 16 vCPUs (AMD EPYC).", "Together these used 24 vCPU-minutes."]}}